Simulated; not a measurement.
{"formula": "Cu2TiF8", "space_group": "C2/m", "property": "one free layer's structure and bands, and the energy to peel it off the crystal", "method": {"name": "r²SCAN+rVV10, with HSE06 for the gap that is marked so", "program": "dft", "known_error": "Layers with moments or a Hubbard U are all but untested against measurement, and in our tests of r²SCAN+rVV10 on others its exfoliation energies lay within the wide scatter of measurements for three crystals and 35% under the one measurement for a fourth, the gaps of 11 monolayers were on average a fifth narrower than tunnelling spectra give on a substrate (which itself narrows them), and the ionisation energies of three dichalcogenides were within 0.15 eV of the usual values on a substrate, so that with the narrow gaps their affinities came out 0.4 to 0.6 eV too large, while wide-gap BN's ionisation energy was 1.5 eV too small. Those tests were all without HSE06."}, "notes": ["The gap is called direct or indirect in the zone of the layer's magnetic cell.", "Here k is in the reciprocal vectors of the layer's cell.", "The layer's values leave out spin–orbit coupling.", "The free layer keeps the order of spins that it has within the crystal, and no other was tried.", "The layer was relaxed with about 14 Å of vacuum between its images, keeping its symmetry, and wasn't tested for distortions or unstable vibrations. Its cell is converged to about 0.3% by its stress, with any steps made between relaxations in fixed cells.", "The space group and the ground state are the bulk crystal's, as are the sizes of the errors in the later notes, though their warnings about the method hold for the layer too.", "The remaining notes are on the crystal's structure and ground state.", "Without a U, the gap in r²SCAN+rVV10 of a compound with moments on an open d shell can be several times too narrow.", "r²SCAN+rVV10 can choose the wrong magnetic order, or give one to a crystal that really has none."], "caution": "Some of these results are doubtful; see the notes after them.", "values": {"exfoliation_energy_meV_per_Å2": 24.4, "exfoliation_energy_meV_per_atom": 82, "exfoliation_energy_without_relaxing_the_layer_meV_per_Å2": 29.8, "layer_band_gap_eV": 1.83, "layer_gap_is_direct": null, "layer_least_direct_gap_eV": 1.84, "layer_least_direct_gap_at": "k = (0.5, −0.5)", "layer_band_gap_hse06_eV": 5.01, "layer_ionisation_energy_eV": 8.14, "layer_electron_affinity_eV": 6.3, "layer_magnetic_order": "antiferromagnetic", "layer_thickness_between_outermost_nuclei_Å": 2.5, "layer_strain_when_freed_percent": {"least": -3.3, "greatest": 4.1}, "layer_spacing_in_the_crystal_Å": 3.54, "shortest_contact_between_layers_Å": 2.51}, "structure": {"free_layer": {"layer_group_in_its_standard_setting": "p112/m", "cell": {"a": 7.671, "b": 9.837, "gamma": 101.1}, "columns": ["element", "x", "y", "height_Å", "moment_within_its_sphere_μB"], "atoms": [["Cu", 0.314, 0.2485, 0.0, 0.76], ["Cu", 0.314, 0.7485, 0.0, -0.76], ["Cu", 0.686, 0.2515, 0.0, 0.76], ["Cu", 0.686, 0.7515, 0.0, -0.76], ["Ti", 0.0, 0.0, 0.0, 0.0], ["Ti", 0.0, 0.5, 0.0, 0.0], ["F", 0.1339, 0.1157, -1.251, 0.01], ["F", 0.1339, 0.6157, -1.251, -0.01], ["F", 0.8661, 0.3843, -1.251, 0.01], ["F", 0.8661, 0.8843, -1.251, -0.01], ["F", 0.1704, 0.383, 0.0, 0.03], ["F", 0.1704, 0.883, 0.0, -0.03], ["F", 0.4667, 0.1237, 0.0, 0.16], ["F", 0.4667, 0.6237, 0.0, -0.16], ["F", 0.5333, 0.3763, 0.0, 0.16], ["F", 0.5333, 0.8763, 0.0, -0.16], ["F", 0.8296, 0.117, 0.0, 0.03], ["F", 0.8296, 0.617, 0.0, -0.03], ["F", 0.1339, 0.1157, 1.251, 0.01], ["F", 0.1339, 0.6157, 1.251, -0.01], ["F", 0.8661, 0.3843, 1.251, 0.01], ["F", 0.8661, 0.8843, 1.251, -0.01]], "relaxed_in": "r²SCAN+rVV10"}, "bulk_crystal": {"cell": {"a": 7.922, "b": 7.085, "c": 4.765, "beta": 102.99}, "sites": [["Cu", "4i", 0.3236, 0, 0.5292], ["Ti", "2a", 0, 0, 0], ["F", "4i", 0.171, 0, 0.784], ["F", "4i", 0.4438, 0, 0.2396], ["F", "8j", 0.1289, 0.1764, 0.2533]], "relaxed_in": "r²SCAN+rVV10", "starting_structure": "a calculated one from the Alexandria database"}}, "ground_state": {"method": "r²SCAN+rVV10", "program": "dft", "energy_above_hull_meV_per_atom": 85, "magnetic_order": "antiferromagnetic"}, "notes_on_the_results": {"notes": ["The layer's gap comes out indirect, with its valence top at Γ and its conduction bottom at k = (0.5, −0.5), but by under 0.1 eV, too little for the method to settle.", "In HSE06, by the DFT code, at the same positions and without spin–orbit coupling, the layer's gap is 5.01 eV. The crystal's gap in HSE06 is 4.92 eV.", "The cell given is the layer's magnetic one, with 2 times the area of its chemical cell.", "The shortest contact between the crystal's layers is Cu–F, which may be partly a chemical bond, unlike those in the van der Waals crystals of our tests.", "The longer bonds between the layers would make the crystal count as three-dimensional if all were about 0.1 Å shorter, so calling it layered says little about how firmly the layers hold."]}, "run_times": {"this_property": ["r²SCAN+rVV10 single point, 11 runs (22 atoms, spin-polarised): from 15 s (9 k-points, cell with vacuum) to 26 s (72 k-points) on 16 vCPUs (AMD EPYC), summing to 3.5 min.", "r²SCAN+rVV10 relaxation in a fixed cell, 7 runs (22 atoms, 9 k-points, spin-polarised, cell with vacuum): from 21 s (3 steps) to 37 s (5 steps) on 16 vCPUs (AMD EPYC), summing to 3.4 min.", "r²SCAN+rVV10 single point with band energies, 2 runs (22 atoms, 9 k-points, spin-polarised, cell with vacuum): 21 s (bands at 15 k-points) and 33 s (bands at 37 k-points) on 16 vCPUs (AMD EPYC).", "HSE06 single point with band energies (22 atoms, 4 k-points, bands at 1 k-point, spin-polarised, cell with vacuum): 41 s on 32 vCPUs (AMD EPYC).", "HSE06 single point with band energies (22 atoms, 30 k-points, bands at 3 k-points, spin-polarised): 59 s on 16 vCPUs (AMD EPYC).", "Together these used 2.7 vCPU-hours."]}}